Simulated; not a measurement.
{"formula": "MoO3", "space_group": "Cmcm", "property": "core-level shift in X-ray photoemission", "of": {"line": "O 1s", "reference": "IrO₂, in space group 136"}, "method": {"name": "r²SCAN without spin–orbit coupling, with a core electron taken out of one atom in a supercell of 72 atoms, and the valence electrons relaxed (ΔSCF). Our own script subtracts the reference crystal's result", "program": "VASP 6.6.1, with our DFT code and pydefect 0.10.1 for a charged supercell's images", "known_error": "In our tests on 16 lines of oxides with a gap, 11 shifts were 0.4 to 1.5 eV above the measured ones, by 1.1 on average, and the others, which were Ti's and those of the narrow-gap Bi₂O₂Se, were up to 0.8 below them."}, "notes": ["The hole leaves the supercell charged. The screening part includes a correction of +0.31 eV for its periodic images, with the electrons' permittivity of 4.1 to 10.0 that our DFT code gives in r²SCAN.", "Counted from the valence band's top, as the known error's measurements of such crystals are too, a shift tells as much of that top as of the atom's charge. Counted from the Fermi level, as most spectra are, the line would lie higher by up to that top's real distance from the conduction band. The top is r²SCAN's, whose error differs between kinds of state, so a small shift between two crystals with unlike tops may be the functional's.", "The sites of O are numbered as the structure lists them, and a value without a site is the mean over its atoms.", "A positive shift is a higher binding energy than the reference's. The initial-state part is from the level's depth in the ground state, and the screening part is positive where the hole is screened less well than in the reference. Satellites, vibrations and surfaces are left out.", "The level's depth is from the crystal's own cell, and the screening part from two runs of the supercell with the same settings, with the hole and without. There the hole's atom is a species of its own, and the others may have softer PAW files.", "The reference was calculated at its measured structure."], "caution": "The crystal's structure or ground state is in some doubt; see the notes after the results.", "structure": {"cell": {"a": 3.744, "b": 14.083, "c": 3.725}, "sites": [["Mo", "4c", 0, 0.1058, 0.25], ["O", "4c", 0, 0.2239, 0.25], ["O", "4c", 0, 0.5847, 0.25], ["O", "4c", 0, 0.931, 0.25]], "relaxed_in": "r²SCAN+rVV10", "starting_structure": "a calculated one from the Materials Project"}, "values": {"binding_energy_from_the_valence_band_top_eV": 528.4, "binding_energy_shift_eV": -1.6, "initial_state_part_eV": -2.38, "screening_part_eV": 0.78, "binding_energy_from_the_valence_band_top_by_site_eV": {"O1": 528.83, "O2": 527.99, "O3": 528.37}, "binding_energy_shift_by_site_eV": {"O1": -1.17, "O2": -2.01, "O3": -1.63}, "initial_state_part_by_site_eV": {"O1": -1.93, "O2": -2.75, "O3": -2.48}, "screening_part_by_site_eV": {"O1": 0.76, "O2": 0.73, "O3": 0.85}, "counted_from": "the valence band's top", "reference_counted_from": "the Fermi level"}, "ground_state": {"method": "r²SCAN+rVV10", "program": "our DFT code", "energy_above_hull_meV_per_atom": 47, "magnetic_order": "none"}, "notes_on_the_results": {"notes": ["The remaining notes are on the crystal's structure and ground state.", "The crystal lies 47 meV per atom above another structure of this formula, in space group P2_1/c.", "In r²SCAN+rVV10, a gap as narrow as this crystal's is often half the real one, or less."]}, "run_times": {"this_property": ["Our DFT code, r²SCAN DFPT permittivity and Born charges with their ground state (8 atoms, 336 k-points, 900-point k-mesh for the density and further k-points of its own for the field's response): 49 s on 16 vCPUs (AMD EPYC).", "pydefect, image-charge correction: 2 s on 4 vCPUs (AMD EPYC).", "Its runs, timed or not, include those on its reference."]}}